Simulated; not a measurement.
{"capacitor": "A film of polar (Pca2₁) HfO₂ (111), 4 cation planes thick, at the polar bulk's lattice, between Ru(0001) electrodes", "model": "It's a periodic stack at 0 K, which starts as one domain with abrupt, coherent interfaces, though the search may move their outermost anions. One slab of the electrode joins the film's top to the next image's bottom, which shorts the capacitor. The cell's area is 44.9 Å², each plane has 4 of the film's cations, and the electrodes are strained onto it. Unless a change is named, the film starts stoichiometric, with each face ending in a whole plane of O, one for each outermost cation. Its polar axis is at about 55° to its normal. Polarisation is counted from the cubic fluorite's, with every O kept between its two planes of cations.", "method": "Plane-wave PAW DFT in VASP 6.6.1 at 520 eV, with 4 irreducible k-points, Gaussian smearing of 0.15 eV and no spin. For each face the learned potential PET-MAD proposed structures, from a basin-hopping search of the registry and the outermost atoms' places, at one orientation of the electrode. Where it found several low ones, they were ranked by three DFT steps each, in a film of 4 cation planes whose middle was held as in the bulk. The whole stack's atoms and its third cell vector were then relaxed in r²SCAN+rVV10, with PET-MAD proposing the steps. Every other method is a single point on that structure. A barrier is the distance from the Fermi level to the film's band edge, extrapolated to its outermost cations along the straight line of the electrostatic potential at its middle's atoms, whose slope is the field. In a polar (001) fluorite that line is fitted with a tail from each face, which falls to 31% a plane, so its field is the one that the middle would have without the faces' distortions. r²SCAN+rVV10's edges are those of a crystal that repeats the film's middle, on a Γ-centred mesh and without spin–orbit coupling. Each other method's edges are those, moved by its difference from r²SCAN+rVV10 in the bulk. r²SCAN+rVV10, PBEsol, LDA and RPBE, whose gaps are too small, are each self-consistent in the whole stack. The values with HSE06's edges keep r²SCAN+rVV10's potential and Fermi level in the stack. The polarisation is the Berry phase of the crystal that repeats the middle, and the displacement field adds the electrons' response to the film's field, by PBEsol's optical permittivity. A layer's offset is null where it lacks a fifth or more of the bulk's anions. A contact is a pair within 1.2 times the sum of its covalent radii, and isn't a bond where anions lie between two metals.", "known_errors": "These ideal interfaces miss our marks against measured ones, which are rough, oxidised and full of defects. Our 52 barriers with HSE06's edges are a mean of 0.6 eV (28%) off, counting three that we couldn't calculate as wholly wrong, and their changes between electrodes 0.47 eV (94%), with 71% of signs right. In GaN the Fermi level always came out too near the valence band, by up to 1.2 eV. In our own tests, HSE06 in the whole stack differed from its edges alone by a mean of 0.15 eV, and by up to 0.7 (25%). An electrode twice as thick moved two stacks' barriers by up to 0.07 eV (3%), and Quantum ESPRESSO matched VASP's PBEsol barriers to a mean of 0.01 eV (under 1%). The barriers' changes on switching also miss our mark. Eight are a mean of 0.7 eV (130%) from measured ones, which is worse than guessing no change. SrRuO₃'s screening length on BaTiO₃ is 2.1 and 3.4 times two measured ones. An electrode twice as thick moved two stacks' changes by 0.05 eV (14 and 10%). Faces of nearly the same energy can have very different barriers, and the search can miss a lower one. Between HfO₂, Hf₀.₅Zr₀.₅O₂ and ZrO₂ on one electrode, beyond the usual shift between those films, 30% of the barriers differed by over 0.25 eV (14% of their mean), and the worst by 2.5 eV, which can reverse the change on switching. So such a difference may come from the face that was found, and not from the film or electrode.", "numerical_checks": "The relaxation took 5 DFT points, and left a largest force of 0.014 eV/Å. A single point with spin ended with no moment over 0.05 µB.", "doubts": ["Some of these results are doubtful; see the notes after them."], "the_film's_bulk": {"lattice": "stress-free", "atoms_in_its_cell": 12, "that_cell's_r²SCAN+rVV10_edges_A": [5.221, 5.012, 5.035], "angles_deg": [90.0, 90.0, 90.0], "gaps_eV": {"r²SCAN+rVV10": 4.95, "PBEsol": 4.36, "LDA": 4.28, "RPBE": 4.54, "TASK": 5.82, "HSE06": 6.12}, "the_polar_phase's_r²SCAN+rVV10_polarisation_across_the_film_uC_per_cm2": 32.0, "its_PBEsol_optical_permittivity": 5.09}, "the_electrodes": {"crystal": "hcp Ru", "face": "Ru(0001)", "r²SCAN+rVV10_bulk_a_b_c_A": [2.699, 2.699, 4.255], "principal_strains_to_fit_the_film_percent": [2.1, -0.5], "atomic_planes": 6, "atoms_in_its_first_plane": {"Ru": 7}}, "polarised_upwards": {"outcome": "It stays polar, with 112% of the bulk's polarisation across its middle.", "between_the_outermost_cation_planes_A": 8.8, "r²SCAN+rVV10_in_the_middle": {"upward_polarisation_of_its_structure_at_no_field_uC_per_cm2": 35.8, "strain_across_the_film_percent": 0.2}, "r²SCAN+rVV10_cation_planes_from_the_bottom": {"height_A": [0.0, 2.95, 5.88, 8.8], "cations'_offset_above_their_layer's_anions_A": [0.16, 0.19, 0.18, 0.23], "that_offset_in_the_bulk_A": [0.17, 0.17, 0.17, 0.17], "states_at_the_Fermi_level_per_eV_and_cation": [0.11, 0.0056, 0.0067, 0.13], "nearest_phase_of_each_layer": ["polar upwards", "polar upwards", "polar upwards", "polar upwards, but distorted"], "cations'_mean_Bader_charge_e": [2.57, 2.66, 2.66, 2.51]}, "r²SCAN+rVV10_interfaces": {"bottom": {"outermost_cations_to_the_electrode's_first_plane_A": 2.91, "that_plane's_buckling_A": 0.14, "outermost_non-metals'_heights_beyond_those_cations_A": {"O": [0.73, 0.78, 0.85, 0.99]}, "contacts_from_the_film_to_the_electrode": [{"pair": "O–Ru", "per_nm2": 11.1, "shortest_and_mean_A": [1.98, 2.2]}, {"pair": "Hf–Ru", "per_nm2": 33.4, "shortest_and_mean_A": [2.98, 3.44]}], "Bader_charge_of_the_electrode's_nearer_half_e_per_nm2": 1.32, "outermost_non-metals'_mean_Bader_charges_e": {"O": -1.24}, "search": "Of 192 structures relaxed on PET-MAD, no other was distinct and low enough to try in DFT."}, "top": {"outermost_cations_to_the_electrode's_first_plane_A": 2.79, "that_plane's_buckling_A": 0.16, "outermost_non-metals'_heights_beyond_those_cations_A": {"O": [-0.29, 0.62, 0.73, 0.78]}, "contacts_from_the_film_to_the_electrode": [{"pair": "O–Ru", "per_nm2": 6.7, "shortest_and_mean_A": [2.05, 2.1]}, {"pair": "Hf–Ru", "per_nm2": 31.2, "shortest_and_mean_A": [2.95, 3.34]}], "Bader_charge_of_the_electrode's_nearer_half_e_per_nm2": -0.83, "outermost_non-metals'_mean_Bader_charges_e": {"O": -1.27}, "search": "PET-MAD relaxed 192 structures, and DFT tried 4. In J/m² over the chosen one they had 0.00, 0.03, 0.13, 0.07 in r²SCAN+rVV10, roughly, and 0.00, 0.01, 0.10, 0.20 on PET-MAD."}}, "r²SCAN+rVV10_structure": {"formula": "O32Hf16Ru42", "cell_A": [[-3.471, 6.199, 0.0], [-7.237, 0.0, 0.0], [-2.671, 0.674, 24.947]], "atoms_x_y_z_A": "Ru -5.84 2.93 -7.07; Ru -3.79 1.17 -7.07; Ru -1.21 2.05 -7.05; Ru -6.42 0.27 -7.05; Ru -7.86 4.69 -7.05; Ru -5.25 5.59 -7.04; Ru -3.23 3.83 -7.04; Ru -6.90 1.77 -4.97; Ru -4.29 2.65 -4.97; Ru -8.32 6.20 -4.97; Ru -6.29 4.41 -4.93; Ru -8.94 3.51 -4.92; Ru -2.27 0.87 -4.91; Ru -3.71 5.31 -4.89; Ru -5.80 2.93 -2.96; Ru -7.83 4.68 -2.96; Ru -3.80 1.14 -2.93; Ru -6.32 0.36 -2.92; Ru -1.19 1.99 -2.90; Ru -3.28 3.81 -2.85; Ru -5.32 5.56 -2.82; O -7.82 4.45 -0.99; O -1.09 1.61 -0.85; O -5.61 1.09 -0.78; O -3.30 4.16 -0.73; O -5.47 5.31 -0.39; Hf -3.53 6.17 -0.11; Hf -5.17 3.18 -0.05; Hf -7.33 6.18 -0.02; Hf -8.91 3.21 0.19; O -3.51 1.98 0.52; O -9.01 5.37 0.96; O -6.91 2.93 0.99; O -0.66 0.42 1.74; O -4.57 3.76 1.93; O -6.80 6.19 2.08; O -1.86 3.20 2.30; O -5.47 1.17 2.77; Hf -3.56 2.03 2.78; Hf -7.27 2.09 2.91; Hf -8.64 5.27 3.00; Hf -5.15 5.33 3.10; O -6.91 4.09 3.51; O -1.78 1.21 3.84; O -3.21 5.09 3.90; O -4.14 2.56 4.65; O -8.00 5.88 4.90; O -6.82 2.07 5.05; O -5.32 5.32 5.24; O -8.95 3.28 5.66; Hf -7.01 4.13 5.71; Hf -3.52 4.19 5.83; Hf -1.39 1.16 5.93; Hf -5.14 1.24 6.06; O -10.35 6.18 6.48; O -5.26 3.32 6.78; O -3.20 1.09 6.86; O -7.68 4.79 7.46; O -7.94 1.79 7.84; O -3.10 4.16 7.96; O -5.31 1.28 8.25; O -5.14 5.49 8.51; Hf -7.01 0.04 8.69; Hf -3.53 0.07 8.78; Hf -4.83 3.29 8.86; Hf -8.64 3.35 8.89; O -3.05 2.10 9.42; O -6.72 3.61 9.53; O -8.77 5.37 9.58; Ru -2.43 2.37 11.50; Ru -6.88 3.33 11.57; Ru -7.57 0.66 11.58; Ru -4.36 4.27 11.60; Ru -8.99 5.16 11.61; Ru -4.94 1.56 11.63; Ru -6.33 6.00 11.65; Ru -8.52 3.60 13.59; Ru -3.87 2.74 13.63; Ru -6.49 1.83 13.64; Ru -3.31 5.41 13.66; Ru -1.84 0.97 13.66; Ru -5.89 4.49 13.66; Ru -4.44 0.07 13.66; Ru -2.32 2.45 15.74; Ru -6.97 3.32 15.74; Ru -4.35 4.22 15.75; Ru -4.93 1.56 15.75; Ru -8.98 5.09 15.75; Ru -7.54 0.67 15.76; Ru -6.37 5.98 15.76"}}, "notes_on_the_results": {"doubts": ["The film is too thin to have a bulk-like middle, so no barrier or field is given, and its polarisation is rough."]}, "run_times": ["r²SCAN+rVV10 relaxation of the film's bulk crystal in VASP (12 atoms): 676 s on 32 vCPUs (AMD EPYC).", "r²SCAN+rVV10, PBEsol, LDA, RPBE, TASK band edges of the film's bulk crystal in VASP (12 atoms): 71 s on 32 vCPUs (AMD EPYC).", "HSE06 band edges of the film's bulk crystal in VASP (12 atoms): 1,942 s on 32 vCPUs (AMD EPYC).", "r²SCAN+rVV10 Berry phases and PBEsol optical permittivity of the film's bulk crystal in VASP (12 atoms): 841 s on 32 vCPUs (AMD EPYC).", "r²SCAN+rVV10 relaxation of an electrode's bulk crystal in VASP (2 atoms): 217 s on 16 vCPUs (AMD EPYC).", "search for an interface's structure with the learned potential PET-MAD, 2 runs (78 atoms): 423 to 440 s each on 32 vCPUs (AMD EPYC).", "first relaxation of a capacitor with the learned potential PET-MAD, 4 runs (90 atoms): 12 to 22 s each on 8 vCPUs (AMD EPYC, Intel Xeon).", "r²SCAN+rVV10 relaxation of a capacitor in VASP, with steps from PET-MAD, 5 runs (90 atoms): 1,089 to 1,637 s each on 32 vCPUs (AMD EPYC, Intel Xeon).", "r²SCAN+rVV10 single point of a capacitor in VASP, with Bader charges by critic2 (90 atoms): 558 s on 32 vCPUs (AMD EPYC).", "PBEsol, LDA, RPBE single points of a capacitor in VASP (90 atoms): 701 s on 32 vCPUs (AMD EPYC).", "PBEsol single point of a capacitor in VASP (90 atoms): 645 s on 32 vCPUs (AMD EPYC).", "r²SCAN+rVV10 single point of a capacitor with spin in VASP (90 atoms): 1,611 s on 32 vCPUs (AMD EPYC).", "TASK single point of a capacitor in VASP (90 atoms): 594 s on 32 vCPUs (AMD EPYC).", "r²SCAN+rVV10 band edges and Berry phase of a crystal that repeats the film's middle in VASP (12 atoms): 91 s on 32 vCPUs (AMD EPYC)."]}